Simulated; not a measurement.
{"formula": "C3H6BrLiN2", "space_group": "P2_1/c", "property": "Bader charges", "method": {"name": "r²SCAN+rVV10, with Bader's analysis of the density", "program": "our DFT code", "known_error": "In our tests on over 100 crystals, our DFT code's and VASP's mean charges of an element differed by 0.01 e in the median, and by about 0.3 e at most, in perchlorates, where our DFT code's match a calculation with all the electrons."}, "notes": ["Sites are numbered by element in the order of the structure's list, and are given only where an element's atoms differ by 0.05 e or more.", "A Bader charge is not an oxidation state: in a salt it's usually smaller, and in an alloy it also counts how the atoms share the space.", "Our own script averages the atoms' charges, and gives any maximum of the density on a bond between two like atoms of a non-metal or metalloid to those atoms.", "The remaining notes are on the crystal's structure and ground state.", "The gap in r²SCAN+rVV10 is typically 20 to 30% too narrow, by our tests."], "values": {"mean_charges_e": {"Li": 0.9, "C": 0.79, "N": -1.39, "H": 0.06, "Br": -0.86}, "charges_of_unlike_sites_e": {"C1": 0.3, "C2": 1.74, "C3": 0.32, "N1": -1.36, "N2": -1.41}, "mean_basin_volumes_Å3": {"Li": 3.6, "C": 8.9, "N": 17.3, "H": 6.8, "Br": 44.5}}, "structure": {"cell": {"a": 4.132, "b": 17.246, "c": 8.595, "beta": 99.01}, "sites": [["Li", "4e", 0.2353, 0.061, 0.4328], ["C", "4e", 0.0141, 0.1331, 0.0062], ["C", "4e", 0.0771, 0.2354, 0.4198], ["C", "4e", 0.2937, 0.6846, 0.7485], ["N", "4e", 0.0804, 0.6991, 0.5986], ["N", "4e", 0.2093, 0.1755, 0.4339], ["H", "4e", 0.2058, 0.607, 0.4608], ["H", "4e", 0.1715, 0.6473, 0.8242], ["H", "4e", 0.1424, 0.0894, 0.9466], ["H", "4e", 0.1707, 0.1529, 0.1125], ["H", "4e", 0.358, 0.7397, 0.807], ["H", "4e", 0.5151, 0.6554, 0.7255], ["Br", "4e", 0.3112, 0.5078, 0.1977]], "relaxed_in": "r²SCAN+rVV10", "starting_structure": "a measured one from the Crystallography Open Database"}, "ground_state": {"method": "r²SCAN+rVV10", "program": "our DFT code", "energy_above_hull_meV_per_atom": 216, "magnetic_order": "none"}, "notes_on_the_results": {"notes": ["The remaining notes are on the crystal's structure and ground state.", "Its volume ends 7% smaller than in the measured structure from which it began. The calculation leaves out thermal and zero-point expansion."]}, "run_times": {"this_property": ["Our DFT code, r²SCAN+rVV10 single point with Bader charges (52 atoms, 72 k-points): 26 s on 16 vCPUs (AMD EPYC)."]}}